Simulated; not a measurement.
{"formula": "CoCO3", "space_group": "R-3c", "property": "the elastic constants, and the bulk, shear and Young's moduli", "method": {"name": "small strains, starting from the crystal as relaxed in RPBE", "program": "our DFT code", "run_in": "RPBE", "as_run": ["Our DFT code strained the relaxed crystal, in RPBE."], "by_quantity": ["bulk modulus: RPBE, Hill's mean"], "in_general": "The cell is strained slightly along each independent direction, its atoms are relaxed, and the elastic constants are read from the stresses, in the ground state's own method and magnetic order. The moduli are Hill's means for a dense polycrystal at 0 K. They say how a perfect crystal gives at first, and nothing of when it yields or breaks. Our DFT code, VASP or ABINIT gives the forces and stresses, and our own scripts fit the constants to them. Outside our DFT code they also relax the atoms, and they correct VASP's stress for its cutoff."}, "notes": ["Our DFT code strained the relaxed crystal, in RPBE."], "structure": {"cell": {"a": 4.746, "c": 15.419}, "sites": [["Co", "6b", 0, 0, 0], ["C", "6a", 0, 0, 0.25], ["O", "18e", 0.2741, 0, 0.25]], "relaxed_in": "RPBE", "starting_structure": "a measured one from the Crystallography Open Database"}, "values": {"bulk_modulus_in_GPa": 98, "shear_modulus_in_GPa": 43, "Young's_modulus_in_GPa": 112}, "notes_on_the_results": {"notes": ["Elastic constants in GPa (atoms relaxed under strains of about 1%, x along a and y in the plane of a and b): C₁₁ = 191, C₁₂ = 92.3, C₁₃ = 55.3, C₃₃ = 127, C₄₄ = 34.4, C₁₄ = 3.1.", "A polycrystal, by Hill's mean: bulk modulus 98.1 GPa, shear modulus 42.9 GPa, Young's modulus 112 GPa, Poisson's ratio 0.31."]}, "run_times": {"this_calculation": ["Our DFT code, RPBE relaxation in a fixed cell for the elastic constants, 5 runs (10 atoms, 675 k-points, spin-polarised): from 14 s (3 steps) to 90 s (5 steps) on 16 vCPUs (AMD EPYC), summing to 4.9 min."]}}